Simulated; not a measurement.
{"formula": "C3H18ClLaNO13P3", "space_group": "Cc", "property": "band gap", "method": {"name": "HSE06, without phonons or spin–orbit coupling, but for the values that name the coupling", "program": "dft"}, "notes": ["Coordinates of k are in the reciprocal axes of the conventional cell."], "structure": {"cell": {"a": 11.253, "b": 17.229, "c": 8.625, "beta": 114.84}, "sites": [["N", "4a", 0.0019, 0.1557, 0.0007], ["H", "4a", 0.0462, 0.1993, 0.089], ["H", "4a", 0.0651, 0.0704, 0.1915], ["H", "4a", 0.0527, 0.0843, 0.8384], ["H", "4a", 0.0715, 0.4206, 0.7055], ["H", "4a", 0.0557, 0.4699, 0.3494], ["H", "4a", 0.0306, 0.428, 0.1779], ["H", "4a", 0.0908, 0.1035, 0.5049], ["H", "4a", 0.1794, 0.1001, 0.0446], ["H", "4a", 0.1771, 0.3207, 0.986], ["H", "4a", 0.2181, 0.091, 0.6692], ["H", "4a", 0.2553, 0.0384, 0.4689], ["H", "4a", 0.2888, 0.5046, 0.682], ["H", "4a", 0.3494, 0.1013, 0.3538], ["H", "4a", 0.3041, 0.355, 0.3216], ["H", "4a", 0.3728, 0.0117, 0.9701], ["H", "4a", 0.4048, 0.3028, 0.2465], ["H", "4a", 0.4278, 0.4558, 0.5038], ["H", "4a", 0.4428, 0.1202, 0.1718], ["La", "4a", 0.0194, 0.2966, 0.4153], ["C", "4a", 0.0999, 0.1278, 0.9373], ["C", "4a", 0.3817, 0.312, 0.3554], ["C", "4a", 0.4715, 0.4089, 0.5953], ["P", "4a", 0.1693, 0.2065, 0.8599], ["P", "4a", 0.3272, 0.2211, 0.4136], ["P", "4a", 0.3659, 0.3877, 0.7039], ["O", "4a", 0.0065, 0.4277, 0.274], ["O", "4a", 0.0698, 0.2401, 0.6963], ["O", "4a", 0.1579, 0.0651, 0.5659], ["O", "4a", 0.18, 0.2227, 0.3504], ["O", "4a", 0.205, 0.266, 0.0122], ["O", "4a", 0.234, 0.3606, 0.578], ["O", "4a", 0.2905, 0.1724, 0.8551], ["O", "4a", 0.3062, 0.0255, 0.4022], ["O", "4a", 0.3577, 0.4726, 0.7705], ["O", "4a", 0.3641, 0.1554, 0.3128], ["O", "4a", 0.4092, 0.2126, 0.6026], ["O", "4a", 0.439, 0.3392, 0.8601], ["O", "4a", 0.4891, 0.0941, 0.1128], ["Cl", "4a", 0.1447, 0.4347, 0.0123]], "relaxed_in": "r²SCAN+rVV10", "starting_structure": "a measured one from the Crystallography Open Database"}, "values": {"band_gap_eV": 7.36, "gap_type": "indirect", "valence_top_at": "zone-boundary point k = (0, 1, 0)", "conduction_bottom_at": "Γ", "least_direct_gap_eV": 7.44, "least_direct_gap_at": "Γ", "band_gap_with_spin_orbit_eV": 7.28}, "ground_state": {"method": "r²SCAN+rVV10", "program": "dft", "energy_above_hull_meV_per_atom": 104, "band_gap_eV": 6.12, "magnetic_order": "none"}, "notes_on_the_results": {"notes": ["The gap with spin–orbit coupling is HSE06's, less the 0.08 eV that the coupling takes from the gap in r²SCAN on this structure."], "on_the_method": {"known_error": "In our tests on 19 crystals other than halides to which it gave over 6 eV, HSE06 missed the measured gap, mostly an edge of absorption, by 0.65 eV on average, and was usually too narrow."}}, "run_times": {"this_property": ["HSE06 single point with band energies (80 atoms, 12 k-points, bands at 3 k-points): 45 s on 32 vCPUs (AMD EPYC).", "r²SCAN single point, 2 runs (80 atoms): 15 s (16 k-points) and 38 s (60 k-points) on 16 vCPUs (AMD EPYC).", "r²SCAN single point with band energies, 2 runs (80 atoms, 16 k-points): 16 s (bands at 5 k-points) and 46 s (bands at 46 k-points) on 16 vCPUs (AMD EPYC).", "r²SCAN+SOC single point with band energies (80 atoms, 16 k-points, with a search for the band edges over many further k-points): 3.9 min on 16 vCPUs (AMD EPYC).", "Together these used 2.0 vCPU-hours.", "Of these, the runs added for a study of the band edges with spin–orbit coupling (methods run: r²SCAN, r²SCAN+SOC) used 94 vCPU-minutes.", "A calculation may also rest on runs that weren't added for it."]}}